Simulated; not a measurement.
{"formula": "CaCo4P2", "space_group": "P4_2/mnm", "property": "relaxed structure and formation energy", "method": {"name": "r²SCAN", "program": "dft", "known_error": "On magnetic metals in our tests, it missed measured formation enthalpies by 0.08 eV per atom and volumes by 2% on average. Its competing phases and elements may have used any of our builds. Put on one zero, their energies agreed within 0.13 meV per atom in nine of ten, but about one magnetic run in fifty ended in another state."}, "notes": ["A learned potential took the relaxation's first steps, and DFT finished it. No distortion of lower symmetry was looked for, except any that an order of spins or orbitals brings, so the crystal may be unstable against one.", "The hull is built from a list of measured and predicted phases of these elements, in the same method. Most of those were relaxed by a learned potential and then loosely by DFT, which in a few left the potential's cell as it was.", "In our tests the cohesive energies of 22 transition metals missed by 0.4 eV per atom on average, and a compound carries its elements' errors in proportion.", "The states at the Fermi level are averaged over about 0.1 eV.", "The formation energy is relative to fcc Ca, ferromagnetic fcc Co (lower in r²SCAN than its usual form) and black P (measured enthalpies usually start from red P or else from white P, which lies higher).", "Our list of phases has no other structure of this formula, so none was compared.", "r²SCAN puts the magnetic metals Cr, Fe and Co too low in energy beside many of their compounds, so one that has been made can seem unstable, most of all where that element is among its competing phases. In our tests, the formation energies of CoSb, Co₂P, Zr₂Co, HfCo₂, FeGe, FeSi and Cr₃Si lay about 0.1 to 0.2 eV per atom above measured ones, but those of Pt's alloys with Cr or Fe (CrPt₃, FePt, FePt₃ and Fe₃Pt) lay about as far below.", "r²SCAN can give a metal moments that are too large, or that the real one lacks, and can choose the wrong order."], "caution": "Some of these results are doubtful; see the notes after them.", "values": {"formation_energy_eV_per_atom": -0.519, "energy_above_hull_meV_per_atom": 94, "cohesive_energy_eV_per_atom": 4.49, "band_gap_eV": 0.0, "states_at_fermi_level_per_eV_per_atom": 0.73, "unenhanced_sommerfeld_coefficient_mJ_per_K2_per_mol_of_atoms": 1.72, "density_g_per_cm3": 6.34, "volume_Å3_per_atom": 12.64, "magnetic_order": "antiferromagnetic", "kind_of_order_is_decided_in_this_method": false, "net_moment_μB_per_formula_unit": 0.0, "dimensions_of_bonding": 3, "is_polar": false, "nearest_neighbours_Å": {"Co–P": 2.29, "Ca–P": 2.75}, "neighbours": {"Ca": "6 P (2 at 2.75 and 4 at 2.86 Å) [CaP₆ octahedron, angles 77 to 103°]", "Co": "3 P (1 at 2.29 and 2 at 2.31 Å) and 6 Co (1 at 2.49, 4 at 2.51 and 1 at 2.61 Å)", "P": "6 Co (2 at 2.29 and 4 at 2.31 Å) and 3 Ca (1 at 2.75 and 2 at 2.86 Å)"}, "shortest_distances_of_other_pairs_Å": {"Ca–Co": 3.05, "Ca–Ca": 3.57}, "lowest_mixture_of_other_formulas": [{"formula": "CaCo2P2", "space_group": "I4/mmm", "share_of_atoms": 0.714, "formation_energy_eV_per_atom": -0.858, "structure_is_from": "the Materials Project"}, {"formula": "Co", "share_of_atoms": 0.286}], "energy_above_that_mixture_meV_per_atom": 94}, "structure": {"cell": {"a": 7.038, "c": 3.574}, "sites": [["Ca", "2a", 0, 0, 0], ["Co", "8i", 0.1584, 0.5795, 0], ["P", "4f", 0.2759, 0.2759, 0]], "relaxed_in": "r²SCAN", "before_relaxation": {"source": "a calculated one from the Alexandria database", "space_group": "P4_2/mnm", "cell": {"a": 7.086, "c": 3.505}, "sites": [["Ca", "2a", 0, 0, 0], ["Co", "8i", 0.1596, 0.5789, 0], ["P", "4f", 0.273, 0.273, 0]]}}, "notes_on_the_results": {"notes": ["Through its 6 P, Ca shares edges with 2 Ca and 12 Co, and corners with 8 Ca (Ca–P–Ca 141°) and 12 Co. Through its 3 P, Co shares edges with 3 Ca and 1 Co, and corners with 3 Ca and 13 Co (Co–P–Co 66 to 147°).", "The magnetic order is undecided, since the lowest states are too close to rank with confidence."]}, "run_times": {"relaxation_and_ground_state": ["The learned potential PET-OMat, first guess at the structure, which DFT may not use (14 atoms): 10 s on 4 vCPUs (AMD EPYC).", "r²SCAN single point, 5 runs (14 atoms): from 15 s (252 k-points, light settings) to 28 s (252 k-points, spin-polarised, light settings) on 4 vCPUs (AMD EPYC), summing to 1.8 min.", "r²SCAN single point, 39 runs (spin-polarised): from 12 s (14 atoms, 252 k-points, light settings) to 42 s (28 atoms, 252 k-points) on 16 vCPUs, summing to 16 min.", "r²SCAN relaxation, 8 runs (spin-polarised): from 16 s (14 atoms, 216 k-points, 6 steps) to 77 s (14 atoms, 216 k-points, 8 steps) on 16 vCPUs (AMD EPYC), summing to 5.5 min.", "r²SCAN single point (14 atoms, 252 k-points, spin-polarised, light settings): 79 s on 16 vCPUs (AMD EPYC).", "r²SCAN single point with band energies (14 atoms, 504 k-points, bands at 185 k-points, spin-polarised): 23 s on 16 vCPUs (AMD EPYC).", "Together these used 6.3 vCPU-hours."]}}